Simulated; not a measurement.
{"film": "amorphous In–Ga–Zn oxide (In:Ga:Zn = 1:4:1)", "defect": "one added H", "method": "Plane-wave PAW DFT in VASP 6.6.1, with the potentials In_d, Ga_d_GW, Zn, O and H, at 450 eV, in a periodic amorphous cell of about 72 metal atoms, made self-consistent at the one k-point (¼, ¼, ¼). Each run begins with a rough one in PBEsol, which in a charged cell gives a BRMIX warning, as it starts from neutral atoms. Every run is a single point at a structure that r²SCAN relaxed in our DFT code, in a cell that a learned potential had quenched. A defect's structure is a minimum from a search about one site. It needn't be the lowest there, nor its charge the stable one. The cell has one defect for about 100 O, and a uniform background cancels any charge. Its O are matched to the perfect film's by the least movement, which also names any vacant site, and a distance from the defect is from the nearest of that site and its H. r²SCAN and LAK are meta-GGAs, and HSE06 is a screened hybrid. A quadrupole coupling, as NMR sees it, is C_Q = eQV_zz/h, where V_zz is the largest principal value in size of the electric field gradient at the nucleus, with the atoms at rest and no spin. η is that tensor's asymmetry, from 0 to 1, and near 1 the sign of C_Q means little. Q is 2.85783 for ²H, −25.58 for ¹⁷O, 772 for ¹¹⁵In, 107 for ⁷¹Ga and 122 for ⁶⁷Zn, in mb (Pyykkö, Mol. Phys. 116, 1328, 2018), the last good to 8%. The cores are frozen, so their polarisation is left out. The atoms described are any H, any hydroxyl's O, the nearest metal to any H on metal and, where electrons are trapped, the nearby metal or pair of metals whose spheres gain most s electrons in r²SCAN. Beside an H, those must also match the metals that hold the electrons in our DFT code. If that leaves no O or no metal, the most changed one is added, which is that within 4 Å whose 1s level the defect moves most, up or down. In, Ga and Zn count as bonded to O within 2.65, 2.35 and 2.5 Å, and to H within 2.45, 2.2 and 2.25, and H to O within 1.3.", "film's_making": "The film is modelled by 8 cubic, periodic and stoichiometric cells of 174 atoms, with no surface and no hydrogen of their own. A learned potential cooled each from a melt, at 10 K/ps from 1,900 to 700 K, at no pressure. r²SCAN relaxed the cells to zero pressure, though a cube keeps a shear stress of about 1 GPa, and aged them: it put a vacancy (neutral, and +2) or a proton at each O, or a hydride beside each metal atom, relaxed, undid that and relaxed again, and kept any form that was over 0.04 eV lower with no O–O or metal–metal bond. A wider search can still find lower ones. A sputtered or ALD film isn't made so, and its structure may differ.", "known_errors": "Against PySCF's r²SCAN with all electrons in 11 small molecules, the gradients at In, Ga and Zn were on average 10 to 12% too small with the usual potentials, and 2 to 4% with semicore ones, which free the next s and p shells. With either they were about 4% too small at O, and 3% too large at H. In four cells of amorphous InGaZnO₄, semicore potentials raised In's by 10%, Ga's by 9% and Zn's by 4%. No value here is corrected for that. In five defects' cells with the usual potentials, a cutoff of 600 eV or four k-points moved an element's in r²SCAN by under 1% on average. No larger cell was tried, and no second code has repeated a film.", "lab_check": "Against seven measured couplings of Zn, Ga and O in crystalline oxides and hydroxides, r²SCAN's median miss was 20%, which misses our bar of 15%, LAK's 20% and HSE06's 18%. r²SCAN's were 20 to 26% too small at three Ga, 43% at the one Zn, and up to 17% too large at three O. With semicore potentials, which we tried afterwards, its median miss was 18%. We found none at In or H, or in a film.", "series": "Quadrupole couplings: added H atoms in amorphous In–Ga–Zn oxide (In:Ga:Zn = 1:4:1)", "cell": {"name": "cell 2, site 131", "atoms_with_no_defect": "In12 Ga48 Zn12 O102", "side_Å": 12.82, "film's_density_g/cm³": 5.53}, "charge": "−1", "hydrogen_is": "a hydroxyl", "atoms_within_4_Å_of_the_defect_or_described_below,_by_their_numbers_in_this_cell,_xyz_in_Å": "H 174: 0.00 0.00 0.00; O 131: 0.42 0.07 0.90; O 85: -1.19 -0.57 -1.06; Ga 29: 0.06 1.73 1.64; In 0: -0.11 -1.89 1.47; O 107: 2.01 0.65 -1.36; Ga 21: -1.82 1.16 -1.36; O 77: 1.22 -2.36 -0.17; O 162: -0.62 2.46 -0.87; Ga 17: 2.29 -1.12 -1.02; O 73: 1.36 2.81 0.98; O 120: -1.75 2.13 1.78; Ga 48: -2.64 -1.84 -0.66; O 81: -1.75 -2.74 0.68; Zn 69: 2.61 2.09 -0.24; Ga 50: -1.08 -1.09 -3.07; O 172: -1.16 -0.83 3.14; Ga 42: 1.30 1.36 -2.95; O 159: 0.58 -0.26 -3.49; O 149: -3.15 2.05 -0.48; O 95: -3.74 -0.53 0.26; O 142: 0.71 1.52 3.40; O 90: -2.07 0.69 -3.11; Ga 37: -3.48 1.13 1.13; In 1: -0.01 3.65 -2.70", "about_this_form": ["Its H is bonded as at charge +1, and metals nearby trap the two further electrons. Except in Ga-rich films with no In, such forms nearly always lie over their site's form at +1 in HSE06, even with the Fermi level at the conduction edge.", "The film doesn't go back once this defect is undone, so its changes include a lasting rearrangement."], "nuclei": [{"nucleus": "²H of atom 174", "is": "a hydroxyl's H", "neighbours_(and_how_many_O_each_metal_has)": "nearest O at 0.994 and 1.70 Å; its O has Ga at 1.86 Å (4 O), In at 2.11 Å (5 O)", "C_Q_MHz": {"r²SCAN": 0.208, "LAK": 0.206, "HSE06": 0.209}, "η": {"r²SCAN": 0.13, "LAK": 0.14, "HSE06": 0.13}}, {"nucleus": "¹⁷O of atom 131", "is": "a hydroxyl's O", "neighbours_(and_how_many_O_each_metal_has)": "Ga at 1.86 Å (4 O), In at 2.11 Å (5 O); H at 0.994 Å", "from_the_defect_Å": 0.99, "in_the_perfect_film": "Ga at 1.80 Å (4 O), In at 2.03 Å (5 O)", "moved_from_there_Å": 0.61, "in_the_perfect_film_in_r²SCAN": {"C_Q_MHz": 5.14, "η": 0.52}, "C_Q_MHz": {"r²SCAN": 5.83, "LAK": 5.73, "HSE06": 5.97}, "η": {"r²SCAN": 0.54, "LAK": 0.66, "HSE06": 0.51}}, {"nucleus": "⁷¹Ga of atom 42", "is": "a metal with a share of the trapped electrons", "neighbours": "O at 1.85, 1.88 and 2.08 Å; nearest metal In at 2.65 Å", "from_the_defect_Å": 3.49, "in_the_perfect_film": "O at 1.80, 1.81, 1.86 and 1.93 Å; nearest metal Ga at 2.98 Å", "moved_from_there_Å": 0.3, "s_electrons_gained_in_r²SCAN": 0.13, "in_the_perfect_film_in_r²SCAN": {"C_Q_MHz": 14.7, "η": 0.34}, "C_Q_MHz": {"r²SCAN": -30.9, "LAK": -32.9, "HSE06": -32.0}, "η": {"r²SCAN": 0.82, "LAK": 0.78, "HSE06": 0.82}}, {"nucleus": "¹¹⁵In of atom 1", "is": "a metal with a share of the trapped electrons", "neighbours": "O at 2.13, 2.18, 2.20 and 2.26 Å; nearest metal Ga at 2.65 Å", "from_the_defect_Å": 4.54, "in_the_perfect_film": "O at 2.04, 2.11, 2.11, 2.19 and 2.22 Å; nearest metal Ga at 2.94 Å", "moved_from_there_Å": 0.81, "s_electrons_gained_in_r²SCAN": 0.1, "in_the_perfect_film_in_r²SCAN": {"C_Q_MHz": -259, "η": 0.75}, "C_Q_MHz": {"r²SCAN": -251, "LAK": -266, "HSE06": -271}, "η": {"r²SCAN": 0.9, "LAK": 0.85, "HSE06": 0.87}}], "other_atoms_within_4_Å": {"columns": "the atom (and its neighbours), its distance from the defect in Å, C_Q in MHz in the perfect film in r²SCAN, the same here in r²SCAN, LAK and HSE06, and η here in r²SCAN", "rows": ["O 85 (Ga3) 1.70 -4.11 2.46 2.37 2.48 0.96", "Ga 29 (4 O) 2.39 14.1 -15.8 -16.0 -16.5 0.33", "In 0 (5 O) 2.40 -266 -129 -129 -136 0.13", "O 107 (Ga2Zn) 2.51 4.83 5.04 4.70 5.22 0.80", "Ga 21 (4 O) 2.55 15.5 -20.7 -20.7 -21.5 0.61", "O 77 (InGa2) 2.66 5.30 6.03 5.59 6.26 0.35", "O 162 (InGa2) 2.69 6.49 -2.86 -2.77 -2.94 0.68", "Ga 17 (4 O) 2.75 -27.5 -16.4 -16.5 -17.1 0.63", "O 73 (Ga2Zn) 3.27 4.80 6.25 5.91 6.41 0.22", "O 120 (Ga2Zn) 3.28 6.19 3.38 3.22 -3.53 1.00", "Ga 48 (5 O) 3.29 -8.9 -8.9 -8.9 -9.1 0.82", "O 81 (In2Ga) 3.32 5.24 5.30 4.82 5.60 0.58", "Zn 69 (4 O) 3.35 14.4 15.3 15.7 15.6 0.68", "Ga 50 (6 O) 3.43 10.6 14.1 14.2 14.5 0.59", "O 172 (InGa2, was InGa2Zn) 3.45 5.14 5.58 5.32 5.73 0.08", "O 159 (Ga3) 3.55 4.11 4.16 3.96 4.31 0.44", "O 149 (Ga3) 3.79 5.99 3.72 3.45 3.85 0.33", "O 95 (Ga3) 3.79 5.26 5.36 4.97 5.61 0.30", "O 142 (Ga3) 3.79 5.62 5.12 4.76 5.32 0.28", "O 90 (Ga3) 3.80 4.99 4.58 4.27 4.75 0.24", "Ga 37 (5 O) 3.83 -14.4 23.0 23.1 23.8 0.49"]}, "run_times": ["r²SCAN ground state, with core levels and field gradients, in VASP, 2 runs (174 to 175 atoms): 448 to 726 s each on 16 vCPUs (AMD EPYC, Intel Xeon).", "LAK ground state, with core levels and field gradients, in VASP (175 atoms): 676 s on 16 vCPUs (Intel Xeon).", "HSE06 ground state, with core levels and field gradients, in VASP (175 atoms): 4,290 s on 16 vCPUs (AMD EPYC)."]}